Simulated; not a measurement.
{"formula": "InN", "space_group": "P6_3mc", "property": "relaxed structure and ground state", "method": {"name": "PBEsol", "program": "VASP 6.6.1", "in_general": "The crystal is relaxed with density functional theory in VASP, a plane-wave PAW code, using PBEsol, a GGA functional, with spin. DFT starts from a learned potential's guess (PET-MAD or PET-OMat) where that lies near the starting structure, and from the starting structure too where the guess goes far. A few collinear magnetic orders are tried wherever a moment survives, and the relaxation keeps the starting symmetry unless such an order lowers it. All this is at 0 K, for perfectly ordered crystals, without zero-point energy, spin–orbit coupling, a Hubbard U or long-range dispersion forces. VASP gives the energies, forces and stresses, and our own optimiser moves the atoms and the cell, with the stress corrected for the finite cutoff."}, "structure": {"cell": {"a": 3.536, "c": 5.712}, "sites": [["In", "2b", "1/3", "2/3", 0], ["N", "2b", "1/3", "2/3", 0.3789]], "relaxed_in": "PBEsol", "starting_structure": "a measured one from the Crystallography Open Database", "before_relaxation": {"space_group": "P6_3mc", "cell": {"a": 3.533, "c": 5.693}, "sites": [["In", "2b", "1/3", "2/3", 0], ["N", "2b", "1/3", "2/3", 0.375]]}}, "values": {"volume_Å3_per_atom": 15.46, "density_g_per_cm3": 6.92, "formation_energy_eV_per_atom": -0.014, "band_gap_eV": 0.0, "magnetic_order": "none"}, "measured": ["Measured at an unlisted temperature: a = 3.533 Å and c = 5.693 Å (Juza and Hahn, Zeitschrift für anorganische und allgemeine Chemie, 1938; COD 1010169). Cells that old were often given in kX units, and so may be 0.2% too short. The relaxed volume is 0.5% larger. In the measured cell, the relaxed fractional coordinates put every atom within 0.02 Å of its measured place."], "notes_on_the_results": {"notes": ["Relaxed InN: space group P6_3mc, 4 atoms in the primitive cell, 15.46 Å³ per atom, 6.92 g/cm³", "Neighbours: In has 4 N at 2.16 Å [InN₄ tetrahedron]. N has 4 In at 2.16 Å. The shortest In–In distance is 3.51 Å.", "Formation energy: −0.014 eV per atom, from tetragonal In (space group I4/mmm) and N₂ molecules.", "Magnetism: no moments survive from a start with parallel spins.", "Band gap (PBEsol): none, or under 0.05 eV, as the valence and conduction bands touch or nearly do. The density of states at the Fermi level, averaged over about 0.1 eV, is under 0.02 per eV per atom."]}, "run_times": {"this_calculation": ["VASP, PBEsol single point (4 atoms, 100 k-points, spin-polarised, light settings): 16 s on 16 vCPUs (Intel Xeon).", "The learned potential PET-OMat, finite-difference Hessian to precondition DFT's relaxation, 2 runs (4 atoms): 7 to 11 s each on 4 vCPUs (AMD EPYC).", "VASP, PBEsol relaxation, 2 runs (4 atoms, 3 steps): 29 s (486 k-points) and 57 s (2,250 k-points) on 16 vCPUs (AMD EPYC).", "VASP, PBEsol single point with band energies (4 atoms, 847 k-points, bands at 623 k-points): 94 s on 16 vCPUs (AMD EPYC).", "Together these used 53 vCPU-minutes."]}}